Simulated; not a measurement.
{"formula": "BaCuPuS3", "space_group": "Cmcm", "property": "magnetic ordering temperature, exchange couplings and magnons", "method": {"name": "r²SCAN fit to collinear orders' energies, with a classical Monte Carlo", "program": "The DFT code and UppASD 6.0.2", "known_error": "Our tests had too few crystals with such spins to give its error."}, "notes": ["These values belong to the calculated collinear order, which may well not be the real one, and another order would have others.", "The couplings are from the energies of collinear orders, with the relaxed crystal held. 12 runs were made, in cells of up to 24 atoms. The k-meshes have 40 to 80 points.", "The Curie–Weiss temperature is much rougher than an ordering temperature, and can have the wrong sign where couplings compete.", "With the same couplings, quantum spins S would have mean-field and Curie–Weiss temperatures (S + 1)/S times as large as these classical ones.", "The remaining notes are on the crystal's structure and ground state.", "A partly filled 5f shell has several states in r²SCAN, and a calculation can end in one that is up to 0.1 eV per atom above the lowest, with another gap and another ranking of the magnetic orders.", "r²SCAN puts the filled 5f levels of plutonium too high and the empty ones too low, so the real gap may be much wider than r²SCAN's.", "With spin–orbit coupling a gap in r²SCAN is usually too narrow, so it needn't be nearer the real one than the gap without.", "r²SCAN can choose the wrong magnetic order, or give one to a crystal that really has none."], "caution": "Some of these results are doubtful; see the notes after them.", "structure": {"cell": {"a": 4.07, "b": 13.524, "c": 10.469}, "sites": [["Ba", "4c", 0, 0.2556, 0.25], ["Cu", "4c", 0, 0.5323, 0.25], ["Pu", "4a", 0, 0, 0], ["S", "4c", 0, 0.9335, 0.25], ["S", "8f", 0, 0.3679, 0.5696]], "relaxed_in": "r²SCAN", "starting_structure": "a calculated one from the Alexandria database"}, "values": {"curie_temperature_K": null}, "ground_state": {"method": "r²SCAN", "program": "dft", "energy_above_hull_meV_per_atom": 0, "magnetic_order": "ferromagnetic", "kind_of_order_is_decided_in_this_method": false}, "notes_on_the_results": {"notes": ["The fit is too poor for any of the figures below to be given as a value. Such a misfit comes from couplings of more than two spins, from orbitals that are filled differently in different orders, or from longer couplings than could be fitted.", "They are fitted to E = −Σ J e·e over pairs of unit vectors, so a positive J favours parallel spins. There are 4 couplings, out to 7.1 Å, which take in those of longer bonds. Of the couplings, 2 are too small to tell from none, and taken as none. The model lacks a coupling between spins two steps apart along a row of neighbours, at 8.1 Å, which no order in a merely doubled cell can show. The fit misses the energies by 5.9 meV per spin, where those energies span 49 meV per spin. The spins are Pu 5.0 μB, by the orders' net moments. Spin–orbit coupling is left out, and the functional describes the f moments of Pu badly, so what follows may be far from the truth.", "The chief couplings in meV, each with the first atom's number of such neighbours: Pu–Pu +13.2 (2 at 5.23 Å), +4.0 (4 at 6.63 Å).", "All of one atom's couplings add up to: Pu +42.5 meV.", "In the model this order is stable against every small turn, so no spiral, canting or other order lies lower.", "In a classical Monte Carlo (UppASD) it orders at 77 K, against 165 K in mean field. In one direction its order has next to no stiffness, since its layers or chains are hardly coupled or since couplings cancel, and a lone layer or chain of such spins never quite orders. So the Monte Carlo's figure is only an estimate: the temperature at which the order spreads across the finite sample that was simulated, or across one of its layers. Whether and where the real crystal orders would depend on its anisotropy and on quantum fluctuations, which are left out. The Curie–Weiss temperature is +165 K for these classical spins.", "Magnons, by UppASD's linear spin-wave theory without anisotropy: their band is 34 meV wide, and some spins twist almost freely, at least in one direction, so no stiffness is given for the long waves.", "The remaining notes are on the crystal's structure and ground state.", "The ground state's moments on plutonium are the spins alone, without the orbital moments that spin–orbit coupling brings. The real moments on plutonium, and their order, may be quite different, or they may vanish.", "The magnetic order is undecided, since the lowest states are too close to rank with confidence.", "The gap depends on the order: in r²SCAN and on the same k-points, another state, with opposed spins and no net moment, has a gap that is 0.06 eV wider."]}, "run_times": {"this_property": ["r²SCAN single point, 11 runs (spin-polarised): from 24 s (12 atoms, 80 k-points) to 4.5 min (24 atoms, 40 k-points) on 16 vCPUs, summing to 19 min.", "r²SCAN single point (12 atoms, 80 k-points, spin-polarised): 71 s on 4 vCPUs (AMD EPYC).", "UppASD, classical Heisenberg Monte Carlo temperature scan with the model's ground state and spin waves (2 spins and 6 couplings per cell, supercells of some thousands of spins): 42 s on 16 vCPUs (AMD EPYC).", "Together these used 5.4 vCPU-hours."]}}